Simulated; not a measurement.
{"formula": "GaSi3C3N", "space_group": "Pm", "property": "Raman spectrum", "method": {"name": "harmonic modes at Γ, from force constants, Born charges and Raman tensors by perturbation theory in r²SCAN, with Placzek's formula for a powder's areas at 532 nm and 300 K, off resonance", "program": "The DFT code, with our own scripts for the modes, their symmetries and their areas", "known_error": "In our tests on 40 insulators, half of 110 measured Raman lines were met within 1.4%, and nine in ten within 7%; the line of largest area was the one that is measured strongest in 8 of 10 crystals (whose spectra we took from memory), and no efficiency was set against a measured one."}, "notes": ["Strongest means of largest area. Widths aren't calculated, and a narrow line may stand taller.", "Only a few kinds of bond are examined in naming a mode's motion, so it may also stretch others.", "Stability away from Γ wasn't calculated.", "The remaining notes are on the crystal's structure and ground state.", "The gap in r²SCAN is typically 20 to 30% too narrow, by our tests."], "caution": "Some of these results are doubtful; see the notes after them.", "values": {"lines_allowed_by_symmetry": 21, "strongest_line_cm-1": 707, "strongest_line_percent_of_area": 16, "strongest_line_efficiency_1e-9_per_cm_per_sr": 32, "total_efficiency_1e-9_per_cm_per_sr": 210, "lines": [{"frequency_cm-1": 188, "symmetry": "A″", "area_percent_of_strongest": 5, "kinetic_energy_and_motion": "Ga 56%, Si 30%"}, {"frequency_cm-1": 222, "symmetry": "A′", "area_percent_of_strongest": 6, "kinetic_energy_and_motion": "Si 43%, Ga 38%, C 17%"}, {"frequency_cm-1": 261, "symmetry": "A″", "area_percent_of_strongest": 5, "kinetic_energy_and_motion": "Si 73%, C 27%"}, {"frequency_cm-1": 269, "symmetry": "A′", "area_percent_of_strongest": 7, "kinetic_energy_and_motion": "Ga 53%, Si 36%"}, {"frequency_cm-1": 345, "symmetry": "A″", "area_percent_of_strongest": 4, "kinetic_energy_and_motion": "Si 76%, C 18%"}, {"frequency_cm-1": 395, "symmetry": "A′", "area_percent_of_strongest": 6, "kinetic_energy_and_motion": "Si 75%"}, {"frequency_cm-1": 444, "symmetry": "A′", "area_percent_of_strongest": 52, "kinetic_energy_and_motion": "Si 55%, Ga 23%"}, {"frequency_cm-1": 542, "symmetry": "A″", "area_percent_of_strongest": 37, "kinetic_energy_and_motion": "N 89%"}, {"frequency_cm-1": 545, "symmetry": "A′", "area_percent_of_strongest": 54, "kinetic_energy_and_motion": "Si 77%, C 17%"}, {"frequency_cm-1": 572, "symmetry": "A′", "area_percent_of_strongest": 39, "kinetic_energy_and_motion": "Si 88%"}, {"frequency_cm-1": 660, "symmetry": "A′", "area_percent_of_strongest": 39, "kinetic_energy_and_motion": "N 47%, Si 27%, C 25%; stretches Si–N"}, {"frequency_cm-1": 707, "symmetry": "A′", "area_percent_of_strongest": 100, "kinetic_energy_and_motion": "C 55%, Si 30%"}, {"frequency_cm-1": 731, "symmetry": "A′", "area_percent_of_strongest": 57, "kinetic_energy_and_motion": "C 62%, N 22%, Si 16%"}, {"frequency_cm-1": 744, "symmetry": "A″", "area_percent_of_strongest": 32, "kinetic_energy_and_motion": "C 79%, Si 21%; stretches Si–C"}, {"frequency_cm-1": 779, "symmetry": "A′", "area_percent_of_strongest": 86, "kinetic_energy_and_motion": "C 61%, N 21%, Si 18%; stretches Si–C"}, {"frequency_cm-1": 783, "symmetry": "A′", "area_percent_of_strongest": 31, "kinetic_energy_and_motion": "C 53%, Si 29%, N 18%; stretches Si–C"}, {"frequency_cm-1": 798, "symmetry": "A″", "area_percent_of_strongest": 12, "kinetic_energy_and_motion": "C 73%, Si 27%; stretches Si–C"}, {"frequency_cm-1": 812, "symmetry": "A′", "area_percent_of_strongest": 20, "kinetic_energy_and_motion": "C 72%, N 18%; stretches Si–C"}, {"frequency_cm-1": 820, "symmetry": "A″", "area_percent_of_strongest": 11, "kinetic_energy_and_motion": "C 73%, Si 27%; stretches Si–C"}, {"frequency_cm-1": 840, "symmetry": "A′", "area_percent_of_strongest": 23, "kinetic_energy_and_motion": "C 81%; stretches Si–C"}, {"frequency_cm-1": 854, "symmetry": "A′", "area_percent_of_strongest": 8, "kinetic_energy_and_motion": "C 94%; stretches Si–C"}], "optical_modes_by_where_symmetry_allows_them": {"Raman and infrared": "14A′ + 7A″"}, "mean_electronic_permittivity": 6.26}, "structure": {"cell": {"a": 5.072, "b": 3.092, "c": 5.364, "beta": 90.24}, "sites": [["Ga", "1a", 0, 0, 0], ["Si", "1a", 0.4933, 0, 0.6675], ["Si", "1b", 0.5005, 0.5, 0.1738], ["Si", "1b", 0.9893, 0.5, 0.5014], ["C", "1a", 0.3956, 0, 0.0061], ["C", "1a", 0.8629, 0, 0.652], ["C", "1b", 0.3637, 0.5, 0.5009], ["N", "1b", 0.8582, 0.5, 0.1903]], "relaxed_in": "r²SCAN", "starting_structure": "a calculated one from the Alexandria database"}, "ground_state": {"method": "r²SCAN", "program": "dft", "energy_above_hull_meV_per_atom": 43, "magnetic_order": "none"}, "notes_on_the_results": {"notes": ["The line at 779 cm⁻¹ is 86% as strong as the strongest, so a small error could make them change places.", "In the vibration at 707 cm⁻¹, with the largest move of an atom taken as 0.1 Å, the first-order changes of length include −0.07 to +0.08 Å for Si–N (1.79 to 1.82 Å long), −0.05 to +0.07 Å for Si–C (1.86 to 1.90 Å long, and changing most at 1.88) and −0.10 to +0.06 Å for Ga–C (1.99 to 2.01 Å long).", "For the three strongest lines, the sites with at least 15% of the kinetic energy are: C1 (41%) in the A′ line at 707 cm⁻¹; C3 (27%), C1 (23%) and N (21%) in the A′ line at 779 cm⁻¹; C2 (30%), N (22%) and C1 (18%) in the A′ line at 731 cm⁻¹. An element's sites are numbered in the structure's order.", "Polar modes are given at their transverse frequencies, with only the Raman area that is scattered within about 15 cm⁻¹ of those. Their longitudinal and oblique waves scatter at other frequencies, up to 972 cm⁻¹, and are left out of the lines, the total and the shares."]}, "run_times": {"this_property": ["r²SCAN DFPT Γ-point phonons, permittivity and Born charges with their ground state (8 atoms, 108 k-points, further k-points of its own for the field's response): 16 s on 16 vCPUs (AMD EPYC).", "r²SCAN DFPT Raman tensors and χ⁽²⁾ with their ground state (8 atoms, 45 k-points, 360-point k-mesh for the density and further k-points of its own for the field's response): 47 s on 16 vCPUs (AMD EPYC).", "Together these used 17 vCPU-minutes."]}}